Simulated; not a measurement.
{"formula": "FeNi7Rh2", "space_group": "P-1", "property": "relaxed structure and formation energy", "method": {"name": "r²SCAN", "program": "dft", "known_error": "On magnetic metals in our tests, it missed measured formation enthalpies by 0.08 eV per atom and volumes by 2% on average. Its competing phases and elements may have used any of our builds. Put on one zero, their energies agreed within 0.13 meV per atom in nine of ten, but about one magnetic run in fifty ended in another state."}, "notes": ["A learned potential took the relaxation's first steps, and DFT finished it. No distortion of lower symmetry was looked for, except any that an order of spins or orbitals brings, so the crystal may be unstable against one.", "The hull is built from a list of measured and predicted phases of these elements, in the same method. Most of those were relaxed by a learned potential and then loosely by DFT, which in a few left the potential's cell as it was.", "In our tests the cohesive energies of 22 transition metals missed by 0.4 eV per atom on average, and a compound carries its elements' errors in proportion.", "The states at the Fermi level are averaged over about 0.1 eV.", "A label such as Ni1 counts that element's sites, in the structure's order.", "The formation energy is relative to ferromagnetic bcc Fe, ferromagnetic fcc Ni and fcc Rh.", "Our list of phases has no other structure of this formula, so none was compared.", "r²SCAN puts the magnetic metals Cr, Fe and Co too low in energy beside many of their compounds, so one that has been made can seem unstable, most of all where that element is among its competing phases. In our tests, the formation energies of CoSb, Co₂P, Zr₂Co, HfCo₂, FeGe, FeSi and Cr₃Si lay about 0.1 to 0.2 eV per atom above measured ones, but those of Pt's alloys with Cr or Fe (CrPt₃, FePt, FePt₃ and Fe₃Pt) lay about as far below.", "The calculation leaves out spin–orbit coupling, which is strong on Rh, and can change or remove the moments, and with them the order and any gap.", "r²SCAN can give a metal moments that are too large, or that the real one lacks, and can choose the wrong order."], "values": {"formation_energy_eV_per_atom": -0.039, "energy_above_hull_meV_per_atom": 16, "cohesive_energy_eV_per_atom": 4.85, "band_gap_eV": 0.0, "states_at_fermi_level_per_eV_per_atom": 0.88, "unenhanced_sommerfeld_coefficient_mJ_per_K2_per_mol_of_atoms": 2.08, "density_g_per_cm3": 9.75, "volume_Å3_per_atom": 11.45, "magnetic_order": "ferromagnetic", "kind_of_order_is_decided_in_this_method": true, "net_moment_μB_per_formula_unit": 9.9, "dimensions_of_bonding": 3, "is_polar": false, "nearest_neighbours_Å": {"Ni–Ni": 2.46, "Ni–Rh": 2.5, "Fe–Ni": 2.51}, "neighbours": {"Fe": "10 Ni (2 at 2.51, 2 at 2.53 and 6 at 2.54 Å) and 2 Rh at 2.51 Å [cuboctahedron]", "Ni1": "8 Ni (2 at 2.49, 2 at 2.52 and 4 at 2.53 Å) and 4 Rh at 2.55 Å [cuboctahedron]", "Ni2": "8 Ni at 2.50 to 2.58 Å, 2 Fe at 2.51 and 2.54 Å and 2 Rh at 2.51 and 2.55 Å [cuboctahedron]", "Ni3": "7 Ni at 2.49 to 2.56 Å, 3 Rh (1 at 2.50, 1 at 2.52 and 1 at 2.53 Å) and 2 Fe at 2.53 and 2.54 Å [cuboctahedron]", "Ni4": "8 Ni at 2.46 to 2.60 Å, 3 Rh (1 at 2.52, 1 at 2.56 and 1 at 2.59 Å) and 1 Fe at 2.54 Å [cuboctahedron]", "Rh": "10 Ni at 2.50 to 2.59 Å, 1 Fe at 2.51 Å and 1 Rh at 2.60 Å [cuboctahedron]"}, "lowest_mixture_of_other_formulas": [{"formula": "Ni4Rh", "space_group": "I4/m", "share_of_atoms": 0.562, "formation_energy_eV_per_atom": -0.002, "structure_is_from": "Alexandria"}, {"formula": "Fe2Ni5Rh", "space_group": "Pbam", "share_of_atoms": 0.4, "formation_energy_eV_per_atom": -0.136, "structure_is_from": "Alexandria"}, {"formula": "Rh", "share_of_atoms": 0.037}], "energy_above_that_mixture_meV_per_atom": 16}, "structure": {"cell": {"a": 4.38, "b": 4.382, "c": 6.687, "alpha": 102.56, "beta": 108.71, "gamma": 99.9}, "sites": [["Fe", "1a", 0, 0, 0], ["Ni", "1g", 0, 0.5, 0.5], ["Ni", "2i", 0.1982, 0.5958, 0.1979], ["Ni", "2i", 0.3966, 0.6971, 0.8973], ["Ni", "2i", 0.4064, 0.2095, 0.3995], ["Rh", "2i", 0.2064, 0.1028, 0.7044]], "relaxed_in": "r²SCAN", "before_relaxation": {"source": "a calculated one from the Alexandria database", "space_group": "P-1", "cell": {"a": 4.421, "b": 4.422, "c": 6.766, "alpha": 102.55, "beta": 108.72, "gamma": 99.85}, "sites": [["Fe", "1a", 0, 0, 0], ["Ni", "1g", 0, 0.5, 0.5], ["Ni", "2i", 0.1976, 0.595, 0.1971], ["Ni", "2i", 0.3973, 0.6992, 0.8981], ["Ni", "2i", 0.4047, 0.2081, 0.3984], ["Rh", "2i", 0.2057, 0.1032, 0.7044]]}}, "run_times": {"relaxation_and_ground_state": ["The learned potential PET-OMat, first guess at the structure, which DFT may not use (10 atoms): 11 s on 4 vCPUs (AMD EPYC).", "r²SCAN single point (10 atoms, 96 k-points, spin-polarised): 36 s on 4 vCPUs (AMD EPYC).", "r²SCAN single point, 16 runs: from 10 s (10 atoms, 320 k-points, light settings) to 1.9 min (20 atoms, 400 k-points, spin-polarised) on 16 vCPUs (AMD EPYC), summing to 11 min.", "r²SCAN relaxation, 3 runs (spin-polarised): from 43 s (10 atoms, 400 k-points, 5 steps) to 75 s (20 atoms, 180 k-points, 6 steps) on 16 vCPUs (AMD EPYC), summing to 2.7 min.", "r²SCAN single point (20 atoms, 160 k-points, spin-polarised, light settings): 88 s on 16 vCPUs (AMD EPYC).", "r²SCAN single point with band energies, 3 runs (10 atoms, 847 k-points, spin-polarised): from 56 s (bands at 356 k-points) to 59 s (bands at 357 k-points) on 16 vCPUs (AMD EPYC), summing to 2.9 min.", "Together these used 4.7 vCPU-hours."]}}